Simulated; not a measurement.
{"formula": "C6H6Br2", "space_group": "P3_221", "property": "electric field gradients and quadrupole couplings", "method": {"name": "r²SCAN+rVV10", "program": "dft", "known_error": "In our tests on 74 crystals, 83 quadrupole couplings of various elements lay typically 10% from the measured ones, and within 25% four times in five, though small ones can be far off."}, "notes": ["The gradients are for atoms at rest. Vzz is the tensor's principal value of largest size. A coupling is the size of eQVzz/h, for the isotope's tabulated quadrupole moment Q (Stone, IAEA, INDC(NDS)-0833, 2021). A site's number counts its element's sites in the structure's order.", "Our tests had no ²H. Where water or a CH₃, NH₃ or NH₄ group turns, a measured coupling is an average, and can be far smaller.", "The remaining notes are on the crystal's structure and ground state.", "In a crystal of molecules, the gap in r²SCAN+rVV10 was typically 35 to 45% narrower than by G₀W₀ in our tests."], "values": {"sites": {"C1": {"Vzz_1e21_V_per_m2": 3.17, "asymmetry": 0.03}, "C2": {"Vzz_1e21_V_per_m2": 3.4, "asymmetry": 0.05}, "C3": {"Vzz_1e21_V_per_m2": 3.46, "asymmetry": 0.08}, "C4": {"Vzz_1e21_V_per_m2": 3.33, "asymmetry": 0.04}, "H1": {"Vzz_1e21_V_per_m2": 2.87, "asymmetry": 0.05, "isotope": "2H", "quadrupole_coupling_size_MHz": 0.198, "highest_NQR_line_MHz": 0.151}, "H2": {"Vzz_1e21_V_per_m2": 2.85, "asymmetry": 0.04, "isotope": "2H", "quadrupole_coupling_size_MHz": 0.197, "highest_NQR_line_MHz": 0.15}, "H3": {"Vzz_1e21_V_per_m2": 2.86, "asymmetry": 0.05, "isotope": "2H", "quadrupole_coupling_size_MHz": 0.198, "highest_NQR_line_MHz": 0.151}, "H4": {"Vzz_1e21_V_per_m2": 2.84, "asymmetry": 0.05, "isotope": "2H", "quadrupole_coupling_size_MHz": 0.196, "highest_NQR_line_MHz": 0.15}, "Br": {"Vzz_1e21_V_per_m2": 99.5, "asymmetry": 0.01, "Vzz_axis": "towards a neighbouring Br", "isotope": "79Br", "quadrupole_coupling_size_MHz": 742, "highest_NQR_line_MHz": 371}}}, "structure": {"cell": {"a": 8.515, "c": 8.484}, "sites": [["C", "3a", 0.1195, 0, "2/3"], ["C", "3a", 0.4472, 0, "2/3"], ["C", "6c", 0.1217, 0.8414, 0.6334], ["C", "6c", 0.159, 0.4446, 0.2987], ["H", "3a", -0.0078, 0, "2/3"], ["H", "3a", 0.5745, 0, "2/3"], ["H", "6c", -0.004, 0.7172, 0.609], ["H", "6c", 0.2835, 0.5703, 0.2745], ["Br", "6c", 0.0453, 0.3904, 0.9669]], "relaxed_in": "r²SCAN+rVV10", "starting_structure": "a measured one from the Crystallography Open Database"}, "ground_state": {"method": "r²SCAN+rVV10", "program": "dft", "energy_above_hull_meV_per_atom": 150, "magnetic_order": "none"}, "notes_on_the_results": {"notes": ["Among the atoms of Br, Vzz lies along 6 different directions.", "By Löwdin's projections, Br's p orbital along the axis of Vzz holds 1.10 electrons, and the two across it 1.97 each on average. These counts move charge from anions to cations, so they compare only between sites with like neighbours, and to about 0.03 electron. In our tests such counts followed large changes of a gradient, but not always those of about 10%.", "The remaining notes are on the crystal's structure and ground state.", "Its volume ends 7% smaller than in the measured structure from which it began. The calculation leaves out thermal and zero-point expansion."]}, "run_times": {"this_property": ["r²SCAN+rVV10 single point with electric field gradients (42 atoms, 5×5×5 k-mesh): 19 s on 16 vCPUs (Intel Xeon).", "r²SCAN+rVV10 single point (42 atoms, 5×5×5 k-mesh): 26 s on 16 vCPUs (Intel Xeon).", "Together these used 12 vCPU-minutes."]}}